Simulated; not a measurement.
{"formula": "CeMn3Cr4O12", "space_group": "Im-3", "property": "orbital make-up of the electronic states", "method": {"name": "r²SCAN+U (U = 1 eV on Ce, 1.7 eV on Mn and 1 eV on Cr), with Löwdin's projections of the states", "program": "dft", "known_error": "We haven't tested it with a U on an f shell, and without a U another choice of orbitals often changes a share by 10 to 60% of itself, and typically moves a centre by 0.1 eV, or by 0.3 for an early metal's d and 0.7 for a metal's p."}, "notes": ["The DFT code projects the states on free atoms' orbitals, made orthogonal by Löwdin's method, and our own script averages over energy, so counts and shares are approximate.", "A shell's centre is the mean energy of the middle 80% of its filled states, over all its element's atoms, and its marks are the means around their 10% and 90% points. Its count includes its share of the bonds, so a formally empty shell has one too.", "What a shell has below the lowest energy that is counted, as in the 2s bands of N, O and F, is left out, so its count can be short.", "Energies are from the valence-band top, and states are counted down to −12 eV. A shell may have gaps between its marks, so its centre is a mean and needn't be a level. Weight in a distant band can pull a mark far out, and the centre too.", "The U lowers the filled states of the shell that it acts on and raises the empty ones, so these figures depend on its size.", "The shares of the highest filled and the lowest empty state are means over any states that are degenerate with them. Those within 0.3 eV can differ, since a flatter band nearby can outweigh that state.", "The rest of the states lies in shells that aren't named, such as most elements' outer s, or in no orbital, as between the atoms. Most metals' empty p shells aren't projected on, so their neighbours' counts and shares take in part of that weight.", "The d shell of Ce is wide enough to take in part of the neighbours' states, so its weight in the filled states can be too high.", "These states are calculated without spin–orbit coupling, which would split Ce 4f.", "The remaining notes are on the crystal's structure and ground state.", "In our tests on oxides, the gap in r²SCAN with a U missed measured ones by 0.5 eV on average, and was about as often too wide as too narrow.", "r²SCAN+U can choose the wrong magnetic order, or give one to a crystal that really has none."], "caution": "The crystal's structure or ground state is in some doubt; see the notes after the results.", "values": {"filled_shells": {"Ce 5d": {"electrons_per_atom": 1.2, "centre_eV": -5.15, "lower_mark_eV": -7.3, "upper_mark_eV": -2.8}, "Ce 4f": {"electrons_per_atom": 1.2, "centre_eV": -0.39, "lower_mark_eV": -3.8, "upper_mark_eV": 0.0}, "Mn 3d": {"electrons_per_atom": 4.9, "centre_eV": -5.29, "lower_mark_eV": -7.3, "upper_mark_eV": -3.2}, "Cr 3d": {"electrons_per_atom": 4.1, "centre_eV": -3.7, "lower_mark_eV": -6.8, "upper_mark_eV": -1.4}, "O 2p": {"electrons_per_atom": 5.0, "centre_eV": -4.89, "lower_mark_eV": -7.1, "upper_mark_eV": -2.6}}, "shares_within_0.3_eV_of_the_valence_band_top_percent": {"Ce 4f": 96, "O 2p": 2, "Cr 3d": 2}, "shares_within_0.3_eV_of_the_conduction_band_bottom_percent": {"Mn 3d": 43, "O 2p": 37, "Cr 3d": 11, "Ce 5d": 1, "the rest": 8}, "shares_of_the_highest_filled_state_percent": {"Ce 4f": 98, "O 2p": 2}, "shares_of_the_lowest_empty_state_percent": {"Mn 3d": 36, "Cr 3d": 27, "O 2p": 23, "Ce 5d": 1, "the rest": 12}, "other_spins_edge_below_the_valence_band_top_eV": 0.95, "other_spins_edge_above_the_conduction_band_bottom_eV": 0.94, "top_and_bottom_have_opposite_spins": true}, "structure": {"cell": {"a": 7.411}, "sites": [["Ce", "2a", 0, 0, 0], ["Mn", "6b", 0, 0.5, 0.5], ["Cr", "8c", 0.25, 0.25, 0.25], ["O", "24g", 0, 0.1762, 0.3083]], "relaxed_in": "r²SCAN+U (U = 1 eV on Ce, 1.7 eV on Mn and 1 eV on Cr)", "starting_structure": "a calculated one from the Open Quantum Materials Database"}, "ground_state": {"method": "r²SCAN+U", "program": "dft", "energy_above_hull_meV_per_atom": 13, "magnetic_order": "ferrimagnetic"}, "notes_on_the_results": {"notes": ["The remaining notes are on the crystal's structure and ground state.", "The electrons with a U may settle in several states, and this is the lowest that a search found in this cell."]}, "run_times": {"this_property": ["r²SCAN+U single point with density of states (20 atoms, 6×6×6 k-mesh, 11×11×11 k-mesh for the density of states, spin-polarised): 45 s on 16 vCPUs (AMD EPYC)."]}}